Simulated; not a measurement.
{"material": "amorphous SiO₂/largely crystalline HfO₂ with an oxide layer of Pa, at 3.6×10¹⁴ cations/cm²", "family": "thinner and thicker dipole layers between amorphous silica and largely crystalline hafnia", "design": {"dopant": "Pa", "codopant": null, "share": 50, "cations": 4}, "added_cations_1e14_per_cm2": {"Pa": 3.63}, "method": "Learned potentials made this structure. NEP89 quenched the two films, and PET-MAD relaxed them, and then, with every mass set to 25 u, melted the middle of the stack at 5000 K, held it at 3200 K for 4.5 ps, cooled it to 1400 K in 9 ps and then to 100 K, and relaxed it. r²SCAN at 500 eV (PAW, Γ point, dipole correction) then relaxed it for up to 12 steps, towards 0.12 eV/Å. Atoms tagged 0 stayed where the potentials put them, and those tagged 2 moved as one body. The undoped stacks' and crystalline oxides' values were calculated beforehand in the DFT code, with the same PAW files. A threshold shift is the vacuum step of a blank, which is the same stack with a layer of HfO₂, less this stack's. The blank's layer has as many cations as this one. What HSE06 adds to the blank is taken from a blank with eight. No cell was tested for whether bonds still join the silica to the hafnia.", "check_against_measurements": "At this dose the method failed its check. With La, Al and Y, mean shifts from the blank were 0.165 V off, where predicting no shift gives 0.166, though the three came out in the measured order. From the stack with no layer, which wasn't the check's zero, they were 0.05 V off. The measured values were interpolated or scaled from other doses, and the other elements and quantities are unchecked at this one. No measured shift was compared for Pa.", "limits": "There is no silicon channel, gate metal or fixed charge, and the layer was put at the interface by hand. The potentials have no explicit long-range electrostatics. PET-MAD's energies favour large dipoles more than r²SCAN's do, so it probably exaggerates differences between layers. The slab's free faces can set its gap. The melt's height is fixed by an assumed volume for each oxide, which the added thickness mostly repeats.", "note": "This is one small glass. Its step scatters from glass to glass by 0.6 to 1.2 V, depending on the layer, so only the mean of many is a prediction. A state's shares are as the DFT code divides it among the atoms, and another division would give other shares.", "zero_of_the_shifts": "The blank only adds HfO₂ to HfO₂, which should shift nothing, yet its vacuum step lies 0.21 ± 0.05 V from that of the stack with no layer, for an unknown cause. So the zero of these shifts is unsure by about that much, and those from the blank were mostly more negative than the measured ones.", "threshold_shift_of_all_cells_V": {"mean": -0.233, "standard_error": 0.067, "cells": 126, "mean_from_the_stack_with_no_layer": -0.027}, "r2SCAN": {"vacuum_step_hafnia_less_silica_eV": -1.976, "slab_gap_eV": 3.113, "highest_filled_state_shares": {"O": 0.93, "Si": 0.02, "Hf": 0.02, "Pa": 0.03}, "lowest_empty_state_shares": {"O": 0.13, "Si": 0.0, "Hf": 0.02, "Pa": 0.86}, "threshold_shift_V": 1.462, "largest_force_left_eV_per_angstrom": 0.108, "dopants": {"Pa": {"effective_coordination_number": 5.4, "oxygen_bond_angstrom": 2.171, "share_of_its_oxygens_on_Si": 0.29, "share_of_its_oxygens_on_Hf": 0.67}}, "Si_O_Si_bridges": 43, "oxygens_on_one_Si": 11, "O_O_bonds": 0}, "structure_from_the_learned_potentials": {"cell_angstrom": [10.5, 10.5, 28.0], "elements": "O O O Si O O Si O O Si Si Si O O Si Si O Si O Si O Si Si Si O O Si O Si O O O Si Si O O Si O O Si O O Si O O O O O O O O O O Si O Si Si O O Si O O O O O O O O Si O O O O Hf Hf O O O O O O O O Hf Hf O O Hf O O O Hf O O O O Hf Hf O O O O Hf O Hf O O O Hf O Hf Hf O O O O O Hf Hf Hf O O O Hf Hf O O Hf O Hf O O O Hf O Hf O O O O Hf O Hf O Pa Pa Pa O O O O O O O O O O Pa", "tags": "01101111001111000100001000001101110101111011110100001100111001111000101021211221222121121211111111222211122221221211122112212211122222112112221111111111111111", "positions_angstrom": [[9.99, 1.163, 5.28], [3.244, 3.195, 13.559], [2.175, 9.262, 15.158], [6.334, 0.602, 7.07], [10.172, 8.436, 9.237], [9.821, 8.325, 11.721], [9.088, 4.339, 11.547], [0.783, 10.365, 10.599], [8.33, 4.993, 7.773], [7.31, 4.896, 9.037], [1.231, 2.721, 8.628], [4.586, 8.756, 9.826], [4.306, 8.343, 13.88], [0.709, 3.133, 10.082], [10.016, 8.405, 7.661], [2.273, 7.023, 6.89], [2.165, 5.665, 5.992], [6.611, 5.609, 11.62], [5.89, 4.426, 8.356], [10.462, 2.546, 6.069], [2.137, 4.033, 8.062], [7.879, 7.685, 5.847], [4.338, 1.953, 13.836], [8.198, 4.75, 6.156], [9.816, 9.944, 7.16], [5.176, 10.099, 6.518], [4.969, 8.501, 6.74], [7.59, 0.715, 6.052], [6.658, 2.64, 11.85], [6.821, 6.092, 10.057], [8.616, 7.689, 7.284], [4.782, 2.42, 15.359], [0.148, 6.892, 11.736], [9.968, 9.407, 10.513], [2.608, 6.528, 8.415], [8.238, 3.994, 10.103], [9.007, 10.452, 5.835], [8.197, 2.924, 12.379], [2.779, 4.983, 10.761], [7.026, 0.059, 10.059], [6.704, 7.723, 14.824], [3.49, 7.952, 6.296], [5.388, 7.133, 14.009], [8.559, 10.217, 10.486], [6.661, 1.535, 10.642], [3.694, 0.477, 13.827], [8.546, 9.016, 5.083], [8.068, 5.445, 12.351], [6.987, 0.029, 8.435], [0.841, 7.789, 6.939], [8.214, 6.169, 5.313], [1.482, 3.083, 5.709], [4.028, 7.383, 10.48], [3.69, 9.6, 14.691], [6.249, 7.796, 6.002], [5.566, 3.624, 6.957], [2.72, 6.478, 10.091], [5.823, 6.686, 12.506], [2.136, 1.367, 8.799], [2.477, 4.132, 6.477], [10.492, 2.224, 7.652], [5.947, 4.099, 11.571], [5.911, 9.441, 10.516], [3.383, 9.878, 9.935], [4.716, 5.813, 14.702], [5.664, 2.043, 7.27], [4.088, 3.887, 6.329], [4.992, 8.235, 8.329], [2.245, 0.52, 10.198], [6.736, 4.058, 5.909], [1.534, 7.222, 10.941], [9.41, 3.754, 5.726], [3.544, 0.381, 20.903], [8.763, 0.464, 18.742], [2.132, 5.638, 21.388], [5.025, 7.243, 17.237], [4.899, 9.316, 18.715], [8.752, 2.139, 22.867], [8.754, 9.135, 22.869], [10.214, 6.962, 16.762], [1.016, 0.388, 21.103], [6.268, 3.889, 21.103], [0.694, 9.139, 22.914], [1.851, 3.471, 11.653], [10.048, 0.387, 22.495], [7.666, 7.215, 17.26], [2.429, 3.669, 17.211], [2.132, 9.138, 21.388], [8.618, 5.164, 15.045], [8.753, 5.639, 22.87], [2.449, 9.128, 19.285], [8.965, 3.848, 18.795], [10.168, 5.59, 18.949], [4.899, 5.599, 19.199], [7.652, 2.133, 19.252], [4.919, 4.272, 17.016], [6.274, 5.659, 17.777], [3.526, 4.372, 15.337], [8.796, 7.382, 20.91], [3.502, 9.136, 22.861], [8.796, 0.383, 20.912], [0.694, 2.139, 22.916], [3.615, 7.414, 18.785], [2.204, 7.374, 17.341], [1.131, 5.54, 17.356], [6.268, 0.39, 21.102], [3.543, 3.885, 20.905], [1.015, 3.888, 21.1], [4.796, 7.388, 22.49], [5.687, 1.97, 12.965], [7.384, 9.139, 21.395], [2.13, 2.139, 21.387], [7.695, 9.132, 19.157], [5.942, 2.138, 22.916], [7.157, 0.493, 17.252], [2.402, 2.165, 19.282], [2.393, 5.553, 19.118], [4.795, 0.387, 22.488], [10.048, 3.887, 22.494], [0.926, 2.095, 17.414], [2.232, 0.48, 17.296], [1.017, 7.387, 21.102], [6.269, 7.389, 21.104], [3.746, 3.818, 18.775], [4.796, 3.888, 22.489], [5.942, 5.638, 22.917], [7.638, 5.65, 19.309], [6.273, 2.386, 16.821], [10.459, 3.736, 12.557], [7.382, 2.139, 21.394], [3.501, 2.136, 22.858], [3.503, 5.639, 22.859], [0.696, 5.637, 22.914], [10.048, 7.387, 22.494], [9.719, 8.963, 15.195], [9.065, 7.294, 18.773], [3.545, 7.384, 20.903], [4.84, 1.993, 18.338], [10.211, 8.949, 18.63], [8.793, 3.886, 20.912], [7.383, 5.639, 21.396], [5.942, 9.14, 22.916], [3.551, 0.394, 18.809], [0.586, 2.165, 15.309], [0.861, 9.15, 16.817], [9.058, 7.136, 14.76], [6.277, 9.012, 17.083], [7.79, 2.338, 15.374], [10.056, 0.497, 17.132], [4.7, 9.88, 15.959], [10.224, 3.869, 17.058], [10.084, 5.586, 10.954], [7.415, 3.963, 17.411], [1.817, 5.3, 15.441], [10.148, 2.156, 18.992], [2.607, 1.641, 11.333], [0.115, 6.616, 13.346], [9.484, 3.218, 14.693]]}, "structure_after_r2SCAN": {"cell_angstrom": [10.5, 10.5, 28.0], "elements": "O O O Si O O Si O O Si Si Si O O Si Si O Si O Si O Si Si Si O O Si O Si O O O Si Si O O Si O O Si O O Si O O O O O O O O O O Si O Si Si O O Si O O O O O O O O Si O O O O Hf Hf O O O O O O O O Hf Hf O O Hf O O O Hf O O O O Hf Hf O O O O Hf O Hf O O O Hf O Hf Hf O O O O O Hf Hf Hf O O O Hf Hf O O Hf O Hf O O O Hf O Hf O O O O Hf O Hf O Pa Pa Pa O O O O O O O O O O Pa", "tags": "01101111001111000100001000001101110101111011110100001100111001111000101021211221222121121211111111222211122221221211122112212211122222112112221111111111111111", "positions_angstrom": [[9.99, 1.163, 5.28], [3.172, 3.056, 13.379], [1.997, 9.1, 14.904], [6.334, 0.602, 7.07], [10.17, 8.429, 9.235], [9.842, 8.338, 11.704], [9.085, 4.374, 11.491], [0.782, 10.377, 10.565], [8.33, 4.993, 7.773], [7.31, 4.896, 9.037], [1.245, 2.71, 8.593], [4.586, 8.755, 9.818], [4.1, 8.182, 13.674], [0.696, 3.122, 10.038], [10.016, 8.405, 7.661], [2.273, 7.023, 6.89], [2.165, 5.665, 5.992], [6.586, 5.584, 11.546], [5.89, 4.426, 8.356], [10.462, 2.546, 6.069], [2.137, 4.033, 8.062], [7.879, 7.685, 5.847], [4.23, 1.776, 13.623], [8.198, 4.75, 6.156], [9.816, 9.944, 7.16], [5.176, 10.099, 6.518], [4.969, 8.501, 6.74], [7.59, 0.715, 6.052], [6.605, 2.608, 11.764], [6.84, 6.111, 10.02], [8.616, 7.689, 7.284], [4.672, 2.179, 15.151], [0.149, 6.902, 11.691], [9.971, 9.419, 10.495], [2.608, 6.528, 8.415], [8.23, 3.985, 10.095], [9.007, 10.452, 5.835], [8.103, 2.92, 12.381], [2.779, 4.974, 10.746], [7.029, 0.044, 10.042], [6.493, 7.662, 14.671], [3.49, 7.952, 6.296], [5.216, 7.025, 13.843], [8.554, 10.21, 10.497], [6.693, 1.553, 10.538], [3.561, 0.313, 13.589], [8.546, 9.016, 5.083], [8.039, 5.46, 12.308], [6.987, 0.029, 8.435], [0.841, 7.789, 6.939], [8.214, 6.169, 5.313], [1.482, 3.083, 5.709], [4.03, 7.381, 10.474], [3.517, 9.456, 14.481], [6.249, 7.796, 6.002], [5.566, 3.624, 6.957], [2.73, 6.474, 10.076], [5.754, 6.651, 12.373], [2.144, 1.354, 8.742], [2.477, 4.132, 6.477], [10.492, 2.224, 7.652], [5.921, 4.082, 11.506], [5.906, 9.444, 10.522], [3.378, 9.866, 9.896], [4.632, 5.658, 14.506], [5.664, 2.043, 7.27], [4.088, 3.887, 6.329], [4.992, 8.235, 8.329], [2.247, 0.513, 10.141], [6.736, 4.058, 5.909], [1.549, 7.213, 10.941], [9.41, 3.754, 5.726], [3.376, 0.128, 20.562], [8.666, 0.203, 18.414], [1.964, 5.385, 21.047], [4.927, 7.026, 16.967], [4.726, 9.05, 18.429], [8.584, 1.886, 22.527], [8.586, 8.882, 22.528], [10.129, 6.807, 16.53], [0.849, 0.136, 20.762], [6.1, 3.637, 20.762], [0.527, 8.886, 22.574], [1.823, 3.462, 11.591], [9.88, 0.135, 22.154], [7.562, 6.955, 16.908], [2.326, 3.44, 16.904], [1.965, 8.885, 21.048], [8.6, 4.969, 14.88], [8.585, 5.387, 22.529], [2.25, 8.894, 18.921], [8.844, 3.611, 18.477], [10.029, 5.355, 18.64], [4.766, 5.363, 18.893], [7.497, 1.887, 18.895], [4.819, 4.029, 16.75], [6.149, 5.425, 17.465], [3.448, 4.181, 15.109], [8.628, 7.13, 20.57], [3.335, 8.883, 22.52], [8.628, 0.131, 20.571], [0.526, 1.886, 22.575], [3.492, 7.185, 18.466], [2.105, 7.141, 17.025], [1.016, 5.324, 17.047], [6.101, 0.138, 20.762], [3.375, 3.632, 20.564], [0.847, 3.635, 20.759], [4.628, 7.135, 22.149], [5.571, 1.852, 12.76], [7.216, 8.886, 21.055], [1.963, 1.886, 21.047], [7.483, 8.866, 18.81], [5.774, 1.886, 22.575], [7.071, 0.226, 16.951], [2.242, 1.917, 18.943], [2.25, 5.3, 18.792], [4.628, 0.134, 22.148], [9.88, 3.635, 22.153], [0.833, 1.874, 17.134], [2.096, 0.239, 16.975], [0.85, 7.134, 20.761], [6.101, 7.137, 20.764], [3.627, 3.573, 18.471], [4.628, 3.635, 22.148], [5.775, 5.385, 22.576], [7.501, 5.426, 18.983], [6.2, 2.129, 16.582], [10.378, 3.713, 12.461], [7.215, 1.886, 21.054], [3.333, 1.883, 22.518], [3.335, 5.386, 22.519], [0.528, 5.384, 22.574], [9.88, 7.134, 22.153], [9.485, 8.768, 15.07], [8.923, 7.05, 18.449], [3.377, 7.131, 20.562], [4.7, 1.739, 18.064], [9.979, 8.786, 18.37], [8.625, 3.634, 20.571], [7.215, 5.386, 21.056], [5.774, 8.888, 22.575], [3.419, 0.151, 18.476], [0.488, 1.967, 15.019], [0.738, 8.932, 16.584], [8.864, 6.955, 14.574], [6.15, 8.792, 16.82], [7.649, 2.07, 15.12], [9.983, 0.281, 16.841], [4.524, 9.71, 15.762], [10.124, 3.625, 16.767], [10.058, 5.617, 10.888], [7.307, 3.741, 17.106], [1.742, 5.093, 15.162], [10.004, 1.917, 18.694], [2.612, 1.648, 11.255], [0.035, 6.573, 13.29], [9.352, 2.988, 14.476]]}, "run_times": ["melt and quench of 2 cells with the learned potential PET-MAD, 64 runs (158 atoms): 2,570 to 5,644 s each on 4 vCPUs (AMD EPYC, Intel Xeon).", "r²SCAN relaxation, 128 runs (158 atoms): 248 to 4,506 s each on 16 vCPUs (AMD EPYC, Intel Xeon).", "HSE06 single point, 4 runs (158 atoms): 393 to 903 s each on 16 vCPUs (AMD EPYC, Intel Xeon)."]}